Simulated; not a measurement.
{"formula": "Sc2Co3Si5", "space_group": "C2/c", "property": "altermagnetism and spin splitting", "method": {"name": "r²SCAN", "program": "dft", "known_error": "Its classing of a given order agreed with a second analysis for all 137 antiferromagnets in our tests, so it is as sure as the calculated order and structure."}, "notes": ["The remaining notes are on the crystal's structure and ground state.", "r²SCAN can give a metal moments that are too large, or that the real one lacks, and can choose the wrong order."], "caution": "The crystal's structure or ground state is in some doubt; see the notes after the results.", "structure": {"cell": {"a": 10.364, "b": 11.142, "c": 5.316, "beta": 118}, "sites": [["Sc", "8f", 0.2314, 0.1402, 0.2346], ["Co", "4e", 0, 0.5025, 0.25], ["Co", "8f", 0.0962, 0.1401, 0.6285], ["Si", "4e", 0, 0.0146, 0.25], ["Si", "4e", 0, 0.2728, 0.25], ["Si", "4e", 0, 0.7094, 0.25], ["Si", "8f", 0.1696, 0.4042, 0.1698]], "relaxed_in": "r²SCAN", "starting_structure": "a calculated one from the Materials Project"}, "values": {"is_altermagnet": false, "largest_spin_moment_within_a_sphere_μB": 0.49}, "ground_state": {"method": "r²SCAN", "program": "dft", "energy_above_hull_meV_per_atom": 0, "magnetic_order": "antiferromagnetic", "kind_of_order_is_decided_in_this_method": false}, "notes_on_the_results": {"notes": ["In the calculated order, spins are parallel out to 5.32 Å, and opposed in all of the Co1–Co1 pairs at 7.17 Å and in all at 7.25 Å. An element's sites are numbered as they come in the structure. The real crystal's pattern can be another.", "It isn't an altermagnet, since a translation takes one spin's atoms to the other's, which makes the two spins' bands the same at every k-point. None of the orders that were searched is one.", "The remaining notes are on the crystal's structure and ground state.", "The magnetic order is undecided, since the lowest states are too close to rank with confidence."]}}